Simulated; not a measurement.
{"formula": "TiVFe2", "space_group": "Fm-3m", "property": "optical response and colour of a metal", "method": {"name": "r²SCAN", "program": "dft", "known_error": "In our tests on 21 metals, its reflectance near 633 nm missed the measured one by 4 percentage points in the median, but by 19 to 28 in copper, TiN and AuAl₂, and in an earlier test by 38 in VN."}, "notes": ["The spectrum is that of independent particles, without local fields or spin–orbit coupling. The free electrons' damping isn't calculated, but taken as 0.1 eV. The transitions between bands are smeared by 0.1 eV, and their lifetimes, which would smooth peaks and dips, are left out.", "A reflectance is a flat surface's at normal incidence, and the colour is that of its mirror reflection in daylight. They and ε are means over polarisations. The film is free-standing and has that mean ε, and the sunlight is AM1.5G. The sphere is far smaller than the wavelength, and a value for a range is a mean over photon energy. The dip is the lowest clear local minimum from 390 to 750 nm, and its place is only rough.", "These are the figures of the magnetic order that is given, and can change much with that order. The plasma energy and colour can be far off if the moments are false.", "The lowest plasmon is taken as the first energy at which ε₁ rises through zero with an ε₂ under 2, or under 5 if that zero is sharp. The strongest peak of energy loss can lie far higher. Over 8 eV ε₁ often grazes zero, so the plasmon can be many eV wide, and another zero could have counted. Its energy hasn't been tested against measurement.", "The remaining notes are on the crystal's structure and ground state.", "r²SCAN puts the magnetic metals Cr, Fe and Co too low in energy beside many of their compounds, so one that has been made can seem unstable, most of all where that element is among its competing phases.", "r²SCAN can give a metal moments that are too large, or that the real one lacks, and can choose the wrong order."], "values": {"unscreened_plasma_energy_of_free_electrons_eV": 5.45, "lowest_plasmon_eV": 15.61, "interband_onset_eV": null, "reflectance_percent": {"450 nm": 46, "550 nm": 50, "633 nm": 53, "650 nm": 54}, "permittivity_at_633_nm": {"ε1": -0.26, "ε2": 19}, "dip_in_reflectance": {"wavelength_nm": 440, "reflectance_percent": 46}, "interband_ε2": {"0.5 eV": 42, "0.75 eV": 37, "1 eV": 30, "1.25 eV": 27, "1.5 eV": 26, "2 eV": 19, "3 eV": 17, "5 eV": 9.3}, "plasmonic_quality_−ε1/ε2_at_633_nm": 0.01, "colour_CIELAB": {"L*": 76, "a*": 0, "b*": 4, "C*": 4}, "sunlight_absorbed_by_an_opaque_piece_percent": 41, "daylight_through_a_10_nm_film_percent": 24, "absorption_of_a_small_sphere_in_water_um2_per_um3": {"400 to 700 nm": 13, "700 to 1350 nm": 5.3}, "mean_interband_ε2_from_800_to_2500_nm": 32}, "structure": {"cell": {"a": 5.946}, "sites": [["Ti", "4a", 0, 0, 0], ["V", "4b", 0.5, 0.5, 0.5], ["Fe", "8c", 0.25, 0.25, 0.25]], "relaxed_in": "r²SCAN", "starting_structure": "a calculated one from the Alexandria database"}, "ground_state": {"method": "r²SCAN", "program": "dft", "energy_above_hull_meV_per_atom": 36, "magnetic_order": "ferrimagnetic"}, "notes_on_the_results": {"notes": ["The mean ε₁ first rises through zero at 1.99 eV, but with an ε₂ of 19 that is too damped to count as a plasmon. The lowest zero that is sharp, or has little loss, is the plasmon at 15.61 eV.", "Up to 8 eV, the mean ε₂ of the transitions between bands has local peaks of 25 at 3.6 eV and 5.6 at 7.4 eV. It is already over 1 at 0.3 eV, the lowest energy that is looked at, so no onset is given. A clear window, in which it stays under 1 just above the plasmon, is looked for only where the plasmon lies under 5 eV.", "The absorption of a small sphere of it in water has no strong, clear peak between 0.5 and 5 eV, but rises to 52 μm² per μm³ by 5 eV. The sphere's plasmon needs ε₁ near −3.5 and a small ε₂."]}, "run_times": {"this_property": ["r²SCAN single point with independent-particle optics (4 atoms, 16×16×16 k-mesh, 68 bands, k·p interpolation between the k-points, spin-polarised): 73 s on 4 vCPUs (AMD EPYC)."]}}